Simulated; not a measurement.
{"material": "amorphous Si₆₅Ba₂₆Al₉ oxynitride with 65% N", "family": "silicate glasses and oxynitrides", "design": {"base": "Si", "second": "Al", "second_percent": 9, "third": "Ba", "third_percent": 26, "fourth": null, "fourth_percent": 0, "nitrogen": 65}, "nominal_atomic_percent": {"Al": 3.95, "Ba": 11.41, "N": 36.48, "O": 19.64, "Si": 28.52}, "method": "One cell of this glass, which learned potentials quenched from the melt and DFT then relaxed. One cell's values scatter about the glass's. Springs kept the hot anions from pairing. So fast a quench leaves more disorder than a real glass has, and the composition may really crystallise or unmix. VASP then calculated the cells in r²SCAN+rVV10 at one k-point, without spin. A cell counts as relaxed if no force is over 0.15 eV/Å. A learned potential proposes how the ions follow a strain or a field, and directions in which it slides are pinned. That can leave one cell's modulus a fifth too high. The moduli are Voigt's averages, an upper bound. Neighbours are counted within 1.32 times the cation's usual distance to its three nearest anions, and their means are over the cations. The mean bond length averages each kind of bond's median. The formation energy is from the elements' crystals and molecules, whose runs had their own cutoff and k-meshes, with no correction. The electrons' responses are plain r²SCAN's. The spectrum is of independent electrons on a finer mesh, with the empty bands raised by HSE06's shift. Tauc's line is fitted where α is 30,000 to 200,000 per cm, and no gap is given where it ends well below the cells' lowest transitions. The index is at 633 nm, from ε∞ in a finite field, with that spectrum's dispersion.", "check_against_measurements": {"summary": "Against measurements on dense films and bulk glasses of oxides and oxynitrides, this method's mean error, and its root-mean-square error in a change, were: density 1% low and 5% (45 cases); Young's modulus 18% low and 21% (29 cases); index 1% high and 3% (34 cases); dielectric constant κ 3% low and 37% (76 cases); Tauc gap 13% low and 23% (31 cases, and 1 with no value). Over amorphous materials of all sorts, they were 1% high and 2% for 50 bond lengths, and 1% high and 13% for 53 coordination numbers. No formation energy or thermal conductivity was compared.", "properties": {"density": {"bar": "met", "least_change_taken_as_resolved": "12%"}, "Young's modulus": {"bar": "missed, with an error in a change of 21% (23% among films), against a bar of 11% and 64% for predicting no change", "least_change_taken_as_resolved": "26%"}, "refractive index": {"bar": "missed, with an error in a change of 4.1% among films, against a bar of 3.5% and 19% for predicting no change", "least_change_taken_as_resolved": "7%"}, "dielectric constant κ": {"bar": "missed, with an error in a change of 37% (45% among films), against a bar of 15% and 90% for predicting no change", "least_change_taken_as_resolved": "57%"}, "Tauc gap": {"bar": "missed, with an error in a change of 23%, against a bar of 9% and 39% for predicting no change", "least_change_taken_as_resolved": "26%"}, "mean bond length": {"bar": "missed, with an error in a change of 2.7% among films, against a bar of 2% and 22% for predicting no change", "least_change_taken_as_resolved": "4%"}, "mean coordination number": {"bar": "missed, with an error in a change of 13% (15% among films), against a bar of 10% and 69% for predicting no change", "least_change_taken_as_resolved": "17%"}}}, "atoms_in_the_cell": {"Al": 4, "Ba": 11, "N": 36, "O": 19, "Si": 28}, "density_g_per_cm3": 3.837, "youngs_modulus_gpa": 122.245, "mean_coordination": 4.791, "mean_bond_length_angstrom": 2.158, "formation_energy_ev_per_atom": -1.816, "static_dielectric_constant": 9.993, "refractive_index": 1.917, "tauc_gap_ev": 4.212, "bulk_modulus_gpa": 96.284, "shear_modulus_gpa": 47.441, "electronic_dielectric_constant": 3.564, "hse06_gap_between_levels_at_gamma_ev": 3.63, "failures": [], "structure_from_the_learned_potential": {"cubic_cell_side_angstrom": 11.166, "positions_angstrom": {"Al": [[6.882, 3.114, 9.922], [7.434, 0.15, 4.762], [2.924, 10.715, 10.577], [2.128, 9.659, 8.094]], "Ba": [[3.784, 8.723, 4.468], [6.288, 5.962, 3.284], [10.764, 9.216, 4.185], [7.944, 3.267, 5.633], [0.497, 3.156, 7.013], [7.364, 6.09, 8.034], [8.162, 1.871, 1.767], [1.853, 6.832, 1.039], [2.019, 2.553, 2.989], [2.317, 6.138, 7.372], [7.489, 0.182, 8.067]], "N": [[0.629, 1.449, 5.091], [6.122, 9.022, 1.095], [4.892, 3.261, 10.498], [4.165, 4.286, 3.263], [9.989, 10.848, 11.058], [3.376, 0.665, 6.213], [2.019, 4.701, 5.046], [2.045, 3.897, 9.744], [3.512, 8.32, 8.237], [4.583, 3.319, 5.959], [5.739, 8.035, 9.552], [0.045, 1.959, 10.977], [10.544, 5.897, 4.355], [10.689, 8.366, 0.227], [8.215, 1.785, 10.141], [6.353, 1.097, 5.87], [1.05, 10.401, 6.736], [0.481, 9.295, 8.944], [3.633, 6.109, 10.291], [10.007, 3.149, 3.638], [10.887, 0.763, 2.494], [5.272, 1.909, 1.669], [10.4, 1.005, 8.438], [4.466, 1.599, 3.885], [4.623, 0.166, 10.952], [3.517, 8.893, 11.047], [8.305, 8.589, 10.611], [8.679, 9.359, 2.227], [8.277, 7.034, 5.705], [11.076, 7.441, 6.513], [6.494, 8.426, 3.926], [2.64, 0.047, 8.872], [1.309, 10.637, 0.293], [6.689, 11.077, 3.079], [6.723, 3.576, 8.133], [4.104, 10.353, 2.339]], "O": [[6.084, 8.313, 6.769], [7.958, 9.847, 5.607], [9.439, 5.957, 10.872], [1.759, 7.151, 3.605], [9.07, 0.902, 4.605], [5.086, 10.437, 7.939], [7.561, 4.106, 0.092], [4.706, 1.829, 8.195], [9.822, 7.291, 8.834], [0.614, 4.953, 2.53], [4.167, 4.513, 8.251], [6.729, 3.363, 3.401], [4.377, 6.042, 5.419], [9.708, 4.995, 6.81], [2.712, 1.938, 0.371], [9.699, 9.697, 7.521], [1.943, 10.374, 4.273], [8.936, 5.206, 2.125], [7.041, 6.563, 0.565]], "Si": [[3.885, 0.484, 7.856], [0.209, 9.72, 10.597], [3.745, 4.44, 9.866], [7.284, 8.38, 5.429], [10.97, 10.754, 7.823], [9.598, 7.492, 10.412], [9.852, 6.345, 5.888], [4.65, 9.885, 0.835], [3.787, 4.613, 4.918], [4.48, 1.836, 0.188], [1.758, 0.214, 5.497], [5.138, 3.335, 7.613], [9.778, 1.293, 10.0], [5.169, 8.814, 8.031], [1.109, 5.744, 4.052], [5.194, 2.97, 3.052], [6.735, 8.072, 11.01], [4.01, 7.699, 9.921], [9.202, 9.439, 0.694], [5.085, 0.467, 2.753], [4.774, 1.594, 5.532], [10.2, 4.699, 3.143], [0.111, 0.543, 0.931], [10.558, 8.313, 7.802], [8.236, 5.411, 0.649], [1.561, 2.597, 10.588], [7.01, 9.427, 2.629], [10.475, 1.54, 3.982]]}}, "structure_relaxed_by_dft": {"cubic_cell_side_angstrom": 11.162, "positions_angstrom": {"Al": [[6.874, 3.105, 9.91], [7.439, 0.156, 4.754], [2.917, 10.718, 10.591], [2.144, 9.657, 8.087]], "Ba": [[3.776, 8.737, 4.507], [6.234, 5.997, 3.194], [10.728, 9.234, 4.203], [7.903, 3.308, 5.619], [0.439, 3.182, 7.011], [7.401, 6.096, 8.048], [8.157, 1.875, 1.761], [1.83, 6.838, 1.037], [2.022, 2.542, 2.99], [2.327, 6.141, 7.368], [7.509, 0.162, 8.037]], "N": [[0.627, 1.457, 5.097], [6.114, 8.993, 1.101], [4.882, 3.26, 10.492], [4.146, 4.294, 3.257], [9.979, 10.832, 11.051], [3.38, 0.66, 6.213], [2.025, 4.7, 5.058], [2.034, 3.922, 9.766], [3.523, 8.32, 8.238], [4.601, 3.33, 5.953], [5.739, 8.029, 9.552], [0.031, 1.955, 10.983], [10.551, 5.896, 4.346], [10.678, 8.346, 0.238], [8.199, 1.772, 10.122], [6.353, 1.087, 5.87], [1.059, 10.401, 6.737], [0.494, 9.283, 8.946], [3.631, 6.115, 10.309], [10.001, 3.155, 3.637], [10.867, 0.763, 2.496], [5.255, 1.917, 1.67], [10.402, 0.992, 8.441], [4.475, 1.609, 3.892], [4.622, 0.161, 10.96], [3.508, 8.893, 11.052], [8.3, 8.563, 10.587], [8.666, 9.34, 2.219], [8.292, 7.042, 5.714], [11.098, 7.426, 6.495], [6.477, 8.413, 3.931], [2.644, 0.045, 8.88], [1.309, 10.618, 0.317], [6.685, 11.07, 3.078], [6.714, 3.606, 8.132], [4.104, 10.356, 2.344]], "O": [[6.123, 8.323, 6.785], [7.98, 9.843, 5.571], [9.417, 5.924, 10.833], [1.793, 7.145, 3.598], [9.062, 0.918, 4.606], [5.092, 10.437, 7.937], [7.558, 4.075, 0.1], [4.7, 1.841, 8.187], [9.869, 7.262, 8.831], [0.632, 4.947, 2.521], [4.141, 4.517, 8.254], [6.72, 3.405, 3.374], [4.398, 6.049, 5.417], [9.691, 4.997, 6.805], [2.704, 1.928, 0.361], [9.704, 9.672, 7.525], [1.927, 10.382, 4.258], [8.939, 5.21, 2.116], [7.038, 6.54, 0.548]], "Si": [[3.886, 0.489, 7.861], [0.212, 9.702, 10.605], [3.737, 4.443, 9.876], [7.291, 8.374, 5.423], [10.976, 10.741, 7.822], [9.602, 7.469, 10.404], [9.86, 6.346, 5.877], [4.647, 9.875, 0.841], [3.791, 4.62, 4.917], [4.477, 1.833, 0.188], [1.758, 0.22, 5.497], [5.13, 3.354, 7.615], [9.772, 1.288, 9.995], [5.179, 8.809, 8.038], [1.124, 5.742, 4.053], [5.183, 2.982, 3.046], [6.73, 8.057, 11.004], [4.006, 7.704, 9.927], [9.189, 9.419, 0.682], [5.082, 0.474, 2.755], [4.774, 1.598, 5.537], [10.21, 4.701, 3.138], [0.105, 0.533, 0.937], [10.584, 8.294, 7.793], [8.232, 5.386, 0.642], [1.543, 2.615, 10.6], [7.0, 9.416, 2.633], [10.47, 1.55, 3.983]]}}, "run_times": ["melt and quench on the learned potential PET-MAD-S 1.6 (with VASP's single points, to correct its pressure), 6 runs (98 to 105 atoms): 4,710 to 6,778 s each on 4 vCPUs (AMD EPYC).", "r²SCAN+rVV10 relaxation in VASP, 6 runs (98 to 105 atoms): 223 to 1,024 s each on 16 vCPUs (AMD EPYC, Intel Xeon).", "r²SCAN response to a field in VASP, 4 runs (98 to 100 atoms): 582 to 1,637 s each on 16 vCPUs (AMD EPYC, Intel Xeon).", "r²SCAN+rVV10 force constants in VASP, 4 runs (98 to 100 atoms): 335 to 1,420 s each on 16 vCPUs (AMD EPYC, Intel Xeon).", "r²SCAN+rVV10 elastic constants in VASP, 6 runs (98 to 105 atoms): 511 to 1,037 s each on 16 vCPUs (AMD EPYC, Intel Xeon).", "HSE06 levels in VASP, 4 runs (98 to 100 atoms): 147 to 226 s each on 16 vCPUs (AMD EPYC, Intel Xeon).", "r²SCAN optical spectrum in VASP, 4 runs (98 to 100 atoms): 392 to 552 s each on 16 vCPUs (AMD EPYC, Intel Xeon)."]}